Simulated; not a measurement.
{"material": "amorphous SiO₂/largely crystalline HfO₂ with an oxide layer of 75% Te and 25% La", "family": "dipole layers between amorphous silica and largely crystalline hafnia", "design": {"dopant": "Te", "codopant": "La", "share": 25}, "added_cations_1e14_per_cm2": {"La": 1.81, "Te": 5.44}, "method": "Learned potentials made this structure. NEP89 quenched the two films, and PET-MAD relaxed them, and then, with every mass set to 25 u, melted the middle of the stack at 5000 K, held it at 3200 K for 4.5 ps, cooled it to 1400 K in 9 ps and then to 100 K, and relaxed it. r²SCAN at 500 eV (PAW, Γ point, dipole correction) then relaxed it for up to 12 steps, towards 0.12 eV/Å. Atoms tagged 0 stayed where the potentials put them, and those tagged 2 moved as one body. The undoped stacks' and crystalline oxides' values were calculated beforehand in the DFT code, with the same PAW files. A threshold shift is the vacuum step of a blank, which is the same stack with a layer of HfO₂, less this stack's.", "check_against_measurements": "This method missed its check: for six elements, differences between mean shifts were 0.32 V off, where 0.25 was allowed and predicting no change gives 0.44. That supports a large change's direction, and not its size. The other quantities are unchecked. No measured shift was compared for Te.", "limits": "There is no silicon channel, gate metal or fixed charge, and the layer was put at the interface by hand. The potentials have no explicit long-range electrostatics. PET-MAD's energies favour large dipoles more than r²SCAN's do, so it probably exaggerates differences between layers. The slab's free faces can set its gap. The melt's height is fixed by an assumed volume for each oxide, which the added thickness mostly repeats.", "note": "This is one small glass. Its step scatters from glass to glass by 0.6 to 1.2 V, depending on the layer, so only the mean of many is a prediction. A state's shares are as the DFT code divides it among the atoms, and another division would give other shares.", "zero_of_the_shifts": "The blank only adds HfO₂ to HfO₂, which should shift nothing, yet its vacuum step lies 0.26 ± 0.05 V from that of the stack with no layer, for an unknown cause. So the zero of these shifts is unsure by about that much, and those from the blank were mostly more negative than the measured ones.", "threshold_shift_of_all_cells_V": {"mean": -0.716, "standard_error": 0.081, "cells": 128, "mean_from_the_stack_with_no_layer": -0.451}, "r2SCAN": {"vacuum_step_hafnia_less_silica_eV": -0.393, "slab_gap_eV": 2.26, "highest_filled_state_shares": {"O": 0.95, "Si": 0.0, "Hf": 0.05, "La": 0.0, "Te": 0.0}, "lowest_empty_state_shares": {"O": 0.48, "Si": 0.03, "Hf": 0.01, "La": 0.0, "Te": 0.48}, "threshold_shift_V": -1.287, "largest_force_left_eV_per_angstrom": 0.229, "dopants": {"La": {"effective_coordination_number": 5.35, "oxygen_bond_angstrom": 2.42, "share_of_its_oxygens_on_Si": 0.17, "share_of_its_oxygens_on_Hf": 0.75}, "Te": {"effective_coordination_number": 3.06, "oxygen_bond_angstrom": 1.905, "share_of_its_oxygens_on_Si": 0.21, "share_of_its_oxygens_on_Hf": 0.68}}, "Si_O_Si_bridges": 44, "oxygens_on_one_Si": 8, "O_O_bonds": 0}, "structure_from_the_learned_potentials": {"cell_angstrom": [10.5, 10.5, 30.0], "elements": "O O Si O O Si O Si Si O O O Si O O O O O O O O O O Si O O O O O Si Si O Si Si O O O O Si O O O O Si Si O Si Si Si O O Si Si O Si O O O Si O O O Si O Si O O Si O O O Si O O Hf O O O Hf O Hf O O O O O O Hf O O Hf O O O O O Hf O Hf O Hf O Hf O Hf Hf O Hf Hf Hf O Hf O O Hf O O Hf O Hf O Hf O O O O O O O O Hf Hf O Hf O O O O Hf O Hf O O O O O O O O La O O Te O O Te La O Te O O O Te Te O Te O", "tags": "10111001000001111011110001100110010111100010001010000010110100100001101012122121121112211211112112221122221222212121212211221221111211122221121211111111111111111111111", "positions_angstrom": [[7.075, 7.66, 11.667], [4.267, 9.809, 8.809], [3.058, 0.938, 11.975], [10.282, 3.106, 13.712], [2.161, 1.303, 13.215], [1.011, 0.326, 6.762], [6.202, 9.382, 6.889], [7.892, 0.19, 11.931], [4.406, 6.244, 7.23], [1.91, 1.123, 5.66], [3.037, 5.492, 7.621], [6.726, 3.792, 5.201], [10.164, 8.204, 6.649], [1.094, 6.367, 9.996], [2.735, 9.808, 15.826], [3.721, 9.935, 12.243], [8.546, 3.342, 11.641], [7.624, 4.59, 7.619], [2.368, 8.837, 10.291], [7.028, 9.863, 13.019], [1.067, 4.376, 11.823], [2.583, 0.87, 10.395], [8.337, 10.475, 7.879], [10.288, 6.881, 9.19], [7.386, 8.302, 8.928], [1.734, 3.889, 9.308], [8.522, 9.666, 10.86], [5.408, 3.419, 7.483], [9.9, 5.67, 8.184], [3.285, 8.522, 11.596], [7.149, 8.224, 13.205], [10.489, 1.35, 7.467], [3.357, 1.663, 6.187], [1.733, 4.97, 10.489], [8.288, 2.269, 6.547], [0.412, 5.767, 16.539], [3.313, 5.234, 10.808], [2.04, 4.158, 14.337], [7.99, 8.176, 10.43], [9.252, 4.658, 5.697], [2.946, 2.609, 7.468], [0.332, 9.541, 6.036], [4.571, 7.535, 11.231], [2.288, 4.052, 7.796], [7.985, 3.82, 6.229], [8.599, 2.178, 9.183], [7.708, 2.654, 10.422], [4.647, 9.438, 7.268], [2.747, 10.122, 9.352], [0.233, 6.815, 6.014], [1.908, 10.267, 7.986], [6.268, 4.406, 8.472], [8.918, 1.454, 7.785], [4.84, 5.424, 5.865], [0.735, 4.412, 13.413], [10.433, 8.205, 8.263], [2.64, 7.29, 12.538], [6.564, 3.723, 9.923], [7.622, 9.087, 7.542], [9.193, 7.119, 10.336], [4.16, 0.255, 6.415], [5.475, 5.844, 8.439], [8.935, 2.59, 13.053], [4.175, 7.852, 7.021], [10.364, 5.351, 6.652], [8.543, 8.26, 6.489], [1.026, 4.237, 6.795], [3.806, 6.27, 11.93], [5.907, 7.805, 14.211], [4.233, 2.712, 5.271], [7.013, 1.345, 11.139], [5.255, 3.833, 5.886], [8.513, 4.793, 15.979], [6.624, 0.858, 24.739], [6.752, 2.886, 20.669], [6.627, 4.357, 24.749], [1.372, 0.856, 24.739], [8.54, 9.924, 20.408], [2.668, 9.598, 24.37], [2.327, 5.664, 18.594], [6.309, 6.119, 20.471], [9.394, 2.606, 22.98], [5.737, 0.919, 21.074], [7.741, 4.674, 20.143], [5.29, 5.792, 18.813], [9.065, 7.858, 24.791], [6.672, 6.104, 22.787], [3.66, 4.859, 15.308], [5.397, 4.392, 21.191], [6.668, 9.608, 22.782], [1.498, 6.077, 20.623], [0.303, 0.911, 21.115], [2.77, 4.438, 20.656], [5.46, 7.872, 21.188], [6.673, 2.614, 22.785], [8.324, 2.144, 19.755], [9.429, 6.566, 15.258], [1.42, 6.102, 22.787], [2.67, 2.602, 24.373], [6.624, 7.859, 24.74], [6.607, 9.438, 20.584], [4.339, 0.97, 17.159], [7.92, 9.604, 24.366], [4.14, 9.6, 22.98], [0.006, 0.856, 23.266], [7.921, 2.604, 24.37], [8.585, 2.303, 16.965], [7.921, 6.104, 24.372], [2.669, 6.099, 24.375], [0.006, 7.854, 23.266], [3.814, 7.852, 24.797], [4.351, 1.041, 19.441], [3.818, 4.35, 24.799], [7.658, 2.806, 14.077], [5.255, 7.852, 23.269], [2.602, 7.733, 20.607], [4.143, 6.102, 22.986], [9.715, 0.8, 19.361], [1.372, 7.851, 24.742], [0.009, 4.355, 23.27], [2.939, 2.469, 19.074], [1.871, 9.555, 20.682], [9.065, 0.852, 24.791], [9.392, 9.606, 22.974], [0.39, 2.422, 18.982], [3.813, 0.846, 24.793], [1.423, 2.612, 22.786], [0.239, 4.318, 21.015], [2.932, 0.806, 20.944], [5.482, 2.781, 19.117], [3.938, 4.269, 18.925], [5.26, 4.354, 23.273], [10.499, 6.51, 19.056], [1.632, 2.607, 20.634], [5.635, 9.942, 18.958], [4.145, 2.604, 22.986], [1.419, 9.603, 22.783], [9.068, 4.353, 24.793], [5.254, 0.852, 23.267], [7.6, 7.601, 19.799], [9.494, 8.222, 19.575], [1.376, 4.354, 24.748], [8.502, 7.739, 13.879], [9.393, 6.105, 22.983], [4.442, 5.256, 13.064], [4.632, 3.004, 14.443], [7.777, 7.274, 16.459], [3.564, 3.849, 16.907], [0.067, 7.852, 21.203], [9.506, 4.23, 18.751], [8.925, 9.87, 17.873], [3.043, 6.597, 16.045], [7.378, 3.298, 16.009], [0.49, 9.582, 19.232], [10.411, 5.723, 13.771], [5.976, 7.175, 16.084], [2.327, 1.58, 15.527], [3.01, 9.941, 18.803], [1.632, 6.936, 17.354], [10.292, 8.309, 15.981], [5.695, 5.408, 15.531], [0.312, 0.684, 16.214], [9.399, 10.002, 16.045], [5.267, 3.38, 12.758], [4.23, 2.142, 11.797], [4.001, 9.612, 17.195], [9.053, 1.004, 12.725]]}, "structure_after_r2SCAN": {"cell_angstrom": [10.5, 10.5, 30.0], "elements": "O O Si O O Si O Si Si O O O Si O O O O O O O O O O Si O O O O O Si Si O Si Si O O O O Si O O O O Si Si O Si Si Si O O Si Si O Si O O O Si O O O Si O Si O O Si O O O Si O O Hf O O O Hf O Hf O O O O O O Hf O O Hf O O O O O Hf O Hf O Hf O Hf O Hf Hf O Hf Hf Hf O Hf O O Hf O O Hf O Hf O Hf O O O O O O O O Hf Hf O Hf O O O O Hf O Hf O O O O O O O O La O O Te O O Te La O Te O O O Te Te O Te O", "tags": "10111001000001111011110001100110010111100010001010000010110100100001101012122121121112211211112112221122221222212121212211221221111211122221121211111111111111111111111", "positions_angstrom": [[7.061, 7.729, 11.68], [4.267, 9.809, 8.809], [3.193, 1.136, 11.858], [10.409, 3.167, 13.656], [2.231, 1.57, 13.015], [1.011, 0.326, 6.762], [6.202, 9.382, 6.889], [7.937, 0.243, 11.907], [4.406, 6.244, 7.23], [1.91, 1.123, 5.66], [3.037, 5.492, 7.621], [6.726, 3.792, 5.201], [10.164, 8.204, 6.649], [1.146, 6.442, 9.929], [2.854, 10.313, 15.536], [3.826, 10.121, 12.158], [8.625, 3.403, 11.601], [7.624, 4.59, 7.619], [2.319, 9.012, 10.35], [7.039, 9.974, 12.99], [1.044, 4.476, 11.728], [2.728, 1.043, 10.276], [8.337, 10.475, 7.879], [10.288, 6.881, 9.19], [7.386, 8.302, 8.928], [1.767, 3.919, 9.309], [8.543, 9.696, 10.838], [5.408, 3.419, 7.483], [9.9, 5.67, 8.184], [3.352, 8.695, 11.568], [7.086, 8.33, 13.229], [10.489, 1.35, 7.467], [3.357, 1.663, 6.187], [1.777, 5.051, 10.442], [8.288, 2.269, 6.547], [0.604, 6.228, 16.323], [3.343, 5.344, 10.76], [2.107, 4.501, 14.166], [7.993, 8.202, 10.444], [9.252, 4.658, 5.697], [2.946, 2.609, 7.468], [0.332, 9.541, 6.036], [4.582, 7.718, 11.013], [2.288, 4.052, 7.796], [7.985, 3.82, 6.229], [8.599, 2.178, 9.183], [7.746, 2.701, 10.424], [4.647, 9.438, 7.268], [2.768, 10.212, 9.342], [0.233, 6.815, 6.014], [1.908, 10.267, 7.986], [6.268, 4.406, 8.472], [8.918, 1.454, 7.785], [4.84, 5.424, 5.865], [0.741, 4.56, 13.312], [10.433, 8.205, 8.263], [2.804, 7.432, 12.517], [6.593, 3.761, 9.923], [7.622, 9.087, 7.542], [9.189, 7.125, 10.332], [4.16, 0.255, 6.415], [5.475, 5.844, 8.439], [9.044, 2.653, 13.006], [4.175, 7.852, 7.021], [10.364, 5.351, 6.652], [8.543, 8.26, 6.489], [1.026, 4.237, 6.795], [3.921, 6.44, 11.782], [5.929, 7.931, 14.26], [4.233, 2.712, 5.271], [7.058, 1.404, 11.135], [5.255, 3.833, 5.886], [8.769, 4.75, 15.941], [6.513, 1.703, 24.293], [6.733, 3.685, 20.247], [6.516, 5.203, 24.303], [1.262, 1.701, 24.294], [8.497, 10.785, 19.816], [2.558, 10.444, 23.924], [2.575, 6.613, 18.299], [6.346, 6.955, 20.145], [9.283, 3.451, 22.534], [5.678, 1.726, 20.653], [7.741, 5.482, 19.991], [5.535, 6.54, 18.265], [8.955, 8.703, 24.346], [6.561, 6.95, 22.341], [3.76, 5.349, 15.078], [5.251, 5.228, 20.642], [6.558, 10.453, 22.336], [1.518, 6.947, 20.233], [0.186, 1.76, 20.631], [2.671, 5.235, 20.32], [5.416, 8.69, 20.737], [6.562, 3.459, 22.339], [8.298, 3.014, 19.294], [9.468, 6.742, 15.147], [1.31, 6.947, 22.341], [2.56, 3.447, 23.927], [6.514, 8.704, 24.295], [6.614, 10.262, 20.185], [4.335, 1.62, 16.792], [7.809, 10.45, 23.92], [4.03, 10.446, 22.534], [-0.104, 1.701, 22.82], [7.81, 3.449, 23.924], [8.58, 2.128, 16.733], [7.81, 6.95, 23.926], [2.559, 6.945, 23.929], [-0.105, 8.7, 22.82], [3.703, 8.697, 24.351], [4.306, 1.798, 19.041], [3.708, 5.195, 24.353], [7.772, 2.871, 14.042], [5.144, 8.697, 22.824], [2.584, 8.592, 20.316], [4.032, 6.947, 22.541], [9.625, 1.614, 18.7], [1.262, 8.697, 24.296], [-0.101, 5.2, 22.824], [2.953, 3.288, 18.77], [1.763, 10.379, 20.26], [8.954, 1.697, 24.345], [9.281, 10.451, 22.528], [0.356, 3.237, 18.498], [3.702, 1.692, 24.347], [1.312, 3.457, 22.34], [0.166, 5.154, 20.599], [2.85, 1.593, 20.528], [5.504, 3.524, 18.675], [3.969, 5.038, 18.721], [5.149, 5.199, 22.828], [10.594, 7.329, 18.656], [1.524, 3.378, 20.222], [5.679, 10.739, 18.546], [4.035, 3.45, 22.54], [1.308, 10.448, 22.337], [8.958, 5.198, 24.347], [5.144, 1.697, 22.821], [7.625, 8.387, 19.498], [9.485, 9.015, 19.087], [1.265, 5.2, 24.302], [8.501, 7.913, 13.849], [9.282, 6.95, 22.537], [4.7, 5.478, 12.859], [4.641, 3.315, 14.36], [7.958, 7.142, 16.565], [3.517, 4.556, 16.729], [0.045, 8.748, 20.763], [9.497, 5.131, 18.52], [8.861, 10.046, 17.324], [3.145, 7.147, 15.646], [7.495, 3.385, 15.946], [0.435, 10.451, 18.748], [10.265, 5.776, 13.62], [6.096, 7.341, 16.349], [2.292, 2.047, 15.292], [3.063, 10.616, 18.432], [1.754, 7.614, 16.903], [10.409, 8.585, 15.554], [5.781, 5.659, 15.584], [0.356, 0.941, 15.955], [9.49, 10.264, 15.58], [5.399, 3.553, 12.718], [4.398, 2.308, 11.729], [4.146, 10.232, 16.884], [9.132, 1.066, 12.66]]}, "run_times": ["melt and quench of 2 cells with the learned potential PET-MAD, 64 runs (167 atoms): 2,096 to 5,328 s each on 4 vCPUs (AMD EPYC, Intel Xeon).", "r²SCAN relaxation, 128 runs (167 atoms): 142 to 1,165 s each on 16 vCPUs (AMD EPYC, Intel Xeon).", "HSE06 single point, 4 runs (167 atoms): 651 to 1,505 s each on 16 vCPUs (AMD EPYC, Intel Xeon)."]}